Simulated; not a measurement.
{"formula": "TiPd5Al", "space_group": "P4/mmm", "property": "plasma frequency and Fermi velocity", "method": {"name": "r²SCAN", "program": "The DFT code and BoltzTraP2 26.3.1", "known_error": "In our tests on 28 metals, its plasma frequencies missed the measured ones by 13% in the median and were mostly too high, most of all in the magnets Fe and FeSn, at 1.7 and 2.6 times the measured."}, "notes": ["BoltzTraP2 interpolated the bands from 192 irreducible k-points. The sums over the Fermi surface are at 300 K, without spin–orbit coupling. The plasma frequency is Drude's, unscreened. All electrons are taken to have one mean free path λ, which isn't calculated. Correlations that make electrons heavier are left out."], "structure": {"cell": {"a": 3.963, "c": 6.824}, "sites": [["Ti", "1a", 0, 0, 0], ["Pd", "1c", 0.5, 0.5, 0], ["Pd", "4i", 0, 0.5, 0.2782], ["Al", "1d", 0.5, 0.5, 0.5]], "relaxed_in": "r²SCAN", "starting_structure": "a calculated one from the Alexandria database"}, "values": {"plasma_frequency_eV": 3.82, "rms_fermi_velocity_1e5_m_per_s": 6.53, "resistivity_times_mean_free_path_1e-16_ohm_m2": 23.0, "lowest_plasma_frequency_eV": 3.18, "highest_plasma_frequency_eV": 4.1, "resistivity_times_mean_free_path_along_best_axis_1e-16_ohm_m2": 20.1, "resistivity_times_mean_free_path_along_worst_axis_1e-16_ohm_m2": 32.0}, "ground_state": {"method": "r²SCAN", "program": "dft", "energy_above_hull_meV_per_atom": 48, "magnetic_order": "none"}, "notes_on_the_results": {"notes": ["The plasma frequency is 4.10 eV in the ab plane and 3.18 along c, with a root mean square of 3.82. On their own k-mesh, these sums have 0.20 states per eV and atom at the Fermi level.", "The resistivity times λ is 20.1 × 10⁻¹⁶ Ω m² in the ab plane and 32.0 along c, with a harmonic mean of 23.0."]}, "run_times": {"this_property": ["r²SCAN single point with band energies, 2 runs (7 atoms, 392 k-points): 20 s (bands at 84 k-points) and 21 s (bands at 192 k-points) on 4 vCPUs (Intel Xeon).", "r²SCAN single point with band energies (7 atoms, 392 k-points, bands at 320 k-points): 20 s on 16 vCPUs (Intel Xeon).", "BoltzTraP2, band interpolation and Boltzmann transport, 2 runs (7 atoms, 4 bands): 8 s (84 irreducible k-points) and 9 s (192 irreducible k-points) on 4 vCPUs (AMD EPYC).", "Together these used 9.2 vCPU-minutes."]}}